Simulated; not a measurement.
{"formula": "AgHg2InSe4", "space_group": "Cm", "property": "dielectric response", "method": {"name": "r²SCAN perturbation theory for the field, and r²SCAN+rVV10 finite displacements for the vibrations, at 0 K", "program": "dft", "known_error": "In our tests against measurements, in r²SCAN, electronic permittivities were typically 5% off (81 crystals)."}, "notes": ["HSE06, or a U, can also open a gap in a crystal that is really a metal, and an insulator's response then doesn't apply to it.", "The remaining notes are on the crystal's structure and ground state.", "The ground state's two gaps alone don't show whether spin–orbit coupling has inverted the bands.", "r²SCAN+rVV10 puts Cu's and Ag's filled d levels too high, so such a compound's gap is typically 0.6 to 1.1 eV too narrow, and can close."], "values": {"static_permittivity": null, "electronic_permittivity": null, "ionic_permittivity": null, "refractive_index": null, "principal_refractive_indices": null, "birefringence": null, "reflectance_below_the_gap": null, "electronic_polarisability_Å3_per_formula_unit": null, "static_permittivity_tensor": null, "electronic_permittivity_tensor": null, "born_charges_e": null, "infrared_active_frequencies_cm-1": null, "permittivity_that_each_adds": null, "other_optical_frequencies_cm-1": null, "highest_polar_longitudinal_frequency_cm-1": null}, "structure": {"cell": {"a": 15.786, "b": 4.29, "c": 7.438, "beta": 116.58}, "sites": [["Ag", "2a", 0, 0, 0], ["Hg", "2a", 0.2285, 0, 0.8406], ["Hg", "2a", 0.7594, 0, 0.4211], ["In", "2a", 0.4927, 0, 0.4447], ["Se", "2a", 0.0417, 0, 0.6841], ["Se", "2a", 0.3079, 0, 0.2674], ["Se", "2a", 0.57, 0, 0.2079], ["Se", "2a", 0.8151, 0, 0.8065]], "relaxed_in": "r²SCAN+rVV10", "starting_structure": "a calculated one, made by putting other elements into a structure from the Materials Project or the Crystallography Open Database and relaxing it with the learned potential PET-OMat"}, "ground_state": {"method": "r²SCAN+rVV10", "program": "dft", "energy_above_hull_meV_per_atom": 29, "magnetic_order": "none"}, "notes_on_the_results": {"notes": ["No permittivity is given. In r²SCAN+rVV10 the crystal has no gap, so it screens a steady field completely.", "The crystal has no gap in r²SCAN+rVV10, and a separate run found one of 0.23 eV in HSE06. Band gap in HSE06, with spin–orbit coupling: 0.20 eV, against 0.23 eV without it."]}}